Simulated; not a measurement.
{"formula": "Ba5RhAg2", "space_group": "C2/c", "property": "electric field gradients and quadrupole couplings", "method": {"name": "r²SCAN", "program": "dft", "known_error": "In our tests on 74 crystals, 83 quadrupole couplings of various elements lay typically 10% from the measured ones, and within 25% four times in five, though small ones can be far off."}, "notes": ["The gradients are for atoms at rest. Vzz is the tensor's principal value of largest size. A coupling is the size of eQVzz/h, for the isotope's tabulated quadrupole moment Q (Stone, IAEA, INDC(NDS)-0833, 2021). A site's number counts its element's sites in the structure's order."], "caution": "Some of these results are doubtful; see the notes after them.", "structure": {"cell": {"a": 19.472, "b": 7.796, "c": 8.769, "beta": 97.79}, "sites": [["Ba", "4e", 0, 0.0831, 0.25], ["Ba", "8f", 0.1025, 0.3793, 0.9257], ["Ba", "8f", 0.2172, 0.071, 0.303], ["Rh", "4c", 0.25, 0.25, 0], ["Ag", "8f", 0.1015, 0.2025, 0.5709]], "relaxed_in": "r²SCAN", "starting_structure": "a calculated one from the Alexandria database"}, "values": {"sites": {"Ba1": {"Vzz_1e21_V_per_m2": -6.3, "asymmetry": 0.37, "Vzz_axis": "at 32° to its shortest bond (to Ag)", "isotope": "137Ba", "quadrupole_coupling_size_MHz": 35.9, "highest_NQR_line_MHz": 18.4}, "Ba2": {"Vzz_1e21_V_per_m2": 4.91, "asymmetry": 0.75, "Vzz_axis": "at 86° to its shortest bond (to Rh)", "isotope": "137Ba", "quadrupole_coupling_size_MHz": 28.0, "highest_NQR_line_MHz": 15.3}, "Ba3": {"Vzz_1e21_V_per_m2": -6.19, "asymmetry": 0.36, "Vzz_axis": "towards a neighbouring Rh", "isotope": "137Ba", "quadrupole_coupling_size_MHz": 35.3, "highest_NQR_line_MHz": 18.0}, "Rh": {"Vzz_1e21_V_per_m2": 2.97, "asymmetry": 0.56}, "Ag": {"Vzz_1e21_V_per_m2": 3.92, "asymmetry": 0.63}}}, "ground_state": {"method": "r²SCAN", "program": "dft", "energy_above_hull_meV_per_atom": 46, "magnetic_order": "none"}, "notes_on_the_results": {"notes": ["At Rh and Ag, a coarser mesh of k-points may change the gradient by up to a quarter, or by 0.04 × 10²¹ V/m² where it is small."]}, "run_times": {"this_property": ["r²SCAN single point with electric field gradients, 2 runs (16 atoms): 27 s (320 k-points) and 41 s (162 k-points) on 16 vCPUs."]}}